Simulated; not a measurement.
{"formula": "Nb3Rh2Ir3", "space_group": "Immm", "property": "Bader charges", "method": {"name": "r²SCAN, with Bader's analysis of the density", "program": "our DFT code", "known_error": "In our tests on over 100 crystals, our DFT code's and VASP's mean charges of an element differed by 0.01 e in the median, and by about 0.3 e at most, in perchlorates, where our DFT code's match a calculation with all the electrons."}, "notes": ["Sites are numbered by element in the order of the structure's list, and are given only where an element's atoms differ by 0.05 e or more.", "A Bader charge is not an oxidation state: in a salt it's usually smaller, and in an alloy it also counts how the atoms share the space.", "Our own script averages the atoms' charges, and gives any maximum of the density on a bond between two like atoms of a non-metal or metalloid to those atoms.", "Electrons between the atoms, as in an electride, count as an atom's unless the density has a maximum there.", "The values leave out spin–orbit coupling."], "caution": "The crystal's structure or ground state is in some doubt; see the notes after the results.", "values": {"mean_charges_e": {"Nb": 1.37, "Rh": -0.47, "Ir": -1.06}, "charges_of_unlike_sites_e": {"Nb1": 1.31, "Nb2": 1.4, "Ir1": -1.16, "Ir2": -1.0}, "mean_basin_volumes_Å3": {"Nb": 12.3, "Rh": 15.1, "Ir": 18.5}}, "structure": {"cell": {"a": 3.851, "b": 3.937, "c": 16.162}, "sites": [["Nb", "2a", 0, 0, 0], ["Nb", "4j", 0.5, 0, 0.3663], ["Rh", "4i", 0, 0, 0.25], ["Ir", "2c", 0.5, 0.5, 0], ["Ir", "4j", 0.5, 0, 0.1259]], "relaxed_in": "r²SCAN", "starting_structure": "a calculated one from the Alexandria database"}, "ground_state": {"method": "r²SCAN", "program": "our DFT code", "energy_above_hull_meV_per_atom": 62, "magnetic_order": "antiferromagnetic", "kind_of_order_is_decided_in_this_method": false}, "notes_on_the_results": {"notes": ["The remaining notes are on the crystal's structure and ground state.", "The magnetic order is undecided, since the lowest states are too close to rank with confidence. DFT often gives a metal weak moments that the real one lacks, so this one's may not be real."]}, "run_times": {"this_property": ["Our DFT code, r²SCAN single point with Bader charges (16 atoms, 400 k-points, spin-polarised): 37 s on 16 vCPUs (AMD EPYC)."]}}